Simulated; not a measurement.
{"formula": "Y3AgIn3Ge2", "space_group": "P-62m", "property": "plasma frequency and Fermi velocity", "method": {"name": "r²SCAN", "program": "The DFT code and BoltzTraP2 26.3.1", "known_error": "In our tests on 28 metals, its plasma frequencies missed the measured ones by 13% in the median and were mostly too high, most of all in the magnets Fe and FeSn, at 1.7 and 2.6 times the measured."}, "notes": ["BoltzTraP2 interpolated the bands from 96 irreducible k-points. The sums over the Fermi surface are at 300 K, without spin–orbit coupling. The plasma frequency is Drude's, unscreened. All electrons are taken to have one mean free path λ, which isn't calculated. Correlations that make electrons heavier are left out."], "values": {"plasma_frequency_eV": 3.28, "rms_fermi_velocity_1e5_m_per_s": 4.79, "resistivity_times_mean_free_path_1e-16_ohm_m2": 23.0, "lowest_plasma_frequency_eV": 3.11, "highest_plasma_frequency_eV": 3.37, "resistivity_times_mean_free_path_along_best_axis_1e-16_ohm_m2": 21.7, "resistivity_times_mean_free_path_along_worst_axis_1e-16_ohm_m2": 26.2}, "structure": {"cell": {"a": 7.418, "c": 4.315}, "sites": [["Y", "3f", 0.4097, 0, 0], ["Ag", "1a", 0, 0, 0], ["In", "3g", 0.7509, 0, 0.5], ["Ge", "2d", "1/3", "2/3", 0.5]], "relaxed_in": "r²SCAN", "starting_structure": "a calculated one from the Alexandria database"}, "ground_state": {"method": "r²SCAN", "program": "dft", "energy_above_hull_meV_per_atom": 56, "magnetic_order": "none"}, "notes_on_the_results": {"notes": ["The plasma frequency is 3.37 eV in the ab plane and 3.11 along c, with a root mean square of 3.28. On their own k-mesh, these sums have 0.41 states per eV and atom at the Fermi level.", "The resistivity times λ is 21.7 × 10⁻¹⁶ Ω m² in the ab plane and 26.2 along c, with a harmonic mean of 23.0."]}, "run_times": {"this_property": ["r²SCAN single point with band energies, 2 runs (9 atoms, 243 k-points): 25 s (bands at 48 k-points) and 33 s (bands at 96 k-points) on 4 vCPUs (Intel Xeon).", "r²SCAN single point with band energies (9 atoms, 243 k-points, bands at 320 k-points): 23 s on 16 vCPUs (AMD EPYC).", "BoltzTraP2, band interpolation and Boltzmann transport, 2 runs (9 atoms): 3 s (5 bands, 96 irreducible k-points) and 4 s (4 bands, 48 irreducible k-points) on 4 vCPUs (AMD EPYC).", "Together these used 10 vCPU-minutes."]}}